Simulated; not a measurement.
{"formula": "VNi14Al", "space_group": "P4/mmm", "property": "magnetic ground state among collinear orders", "method": {"name": "r²SCAN", "program": "dft", "known_error": "On metals of V to Ni other than oxides and halides in our tests, it told rightly whether a magnet has a net moment or is an antiferromagnet in 82 of 96, made strong magnets' net moments 14% too large on average, and gave moments to 13 of 22 that have no magnetic order. Its competing phases and elements may have used any of our builds. Put on one zero, their energies agreed within 0.13 meV per atom in nine of ten, but about one magnetic run in fifty ended in another state."}, "notes": ["The moments are spins alone, and a site's is that within a sphere whose radius is about 0.4 of its atom's shortest bond.", "A label such as Ni1 counts that element's sites, in the structure's order.", "Moments that are too large can reverse the polarisation's sign, as they do in iron.", "In our tests r²SCAN made most magnetic metals' net moments too large, a few by over half. A weak moment can be several times too large, and even a large one may not be real."], "caution": "Some of these results are doubtful; see the notes after them.", "values": {"magnetic_order": "ferrimagnetic", "kind_of_order_is_decided_in_this_method": true, "net_moment_μB_per_formula_unit": 6.45, "magnetisation_T": 0.44, "site_moments_μB": {"V": -0.61, "Ni1": 0.97, "Ni2": 0.78, "Ni3": 0.73, "Ni4": 0.27, "Ni5": 0.52, "Al": -0.03}, "spin_polarisation_at_fermi_level_percent": -76, "list_of_orders": [{"order": "the ground state's order (spins opposed in none of the Ni1–Ni3 pairs at 2.48 Å and all of the Ni5–V pairs at 2.48 Å)", "energy_meV_per_magnetic_atom": 0}, {"order": "spins opposed in half of the Ni1–Ni3 pairs at 2.48 Å (0.2 μB on V and 0.4 to 0.9 μB on only 1/3 of the Ni)", "energy_meV_per_magnetic_atom": 44}, {"order": "no moments", "energy_meV_per_magnetic_atom": 49}]}, "structure": {"cell": {"a": 4.953, "c": 6.997}, "sites": [["V", "1a", 0, 0, 0], ["Ni", "1b", 0, 0, 0.5], ["Ni", "1d", 0.5, 0.5, 0.5], ["Ni", "2e", 0, 0.5, 0.5], ["Ni", "2f", 0, 0.5, 0], ["Ni", "8r", 0.2489, 0.2489, 0.2523], ["Al", "1c", 0.5, 0.5, 0]], "relaxed_in": "r²SCAN", "starting_structure": "a calculated one from the Alexandria database"}, "ground_state": {"method": "r²SCAN", "program": "dft", "energy_above_hull_meV_per_atom": 34}, "notes_on_the_results": {"notes": ["By their coarse meshes of k-points, the list's energies can be several meV off.", "The polarisation is averaged over about 0.1 eV, and is negative since it favours the minority spin.", "Spins are parallel out to 2.47 Å, and opposed in all of the Ni5–V pairs at 2.48 Å and in none of the Ni5–Ni5 pairs at 2.49 Å. That leaves out the Ni atoms with smaller moments.", "This is the lowest state found from 76 collinear starts. The list's distances and energies, per magnetic atom, are from rougher runs with fewer k-points, on the structure relaxed from parallel spins. Some spins of a parallel start turned over by themselves, so there is no relaxed parallel state to compare with. The atoms that count as magnetic here are all of the V and 6/7 of the Ni."]}}